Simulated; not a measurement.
{"formula": "RbSnSb", "space_group": "R3m", "property": "band gap", "method": {"name": "HSE06, without phonons or spin–orbit coupling, but for the values that name the coupling", "program": "dft", "known_error": "In our tests on 27 semiconductors to which it gave under 1 eV, HSE06 missed the measured gap by 0.2 eV on average."}, "notes": ["The change that spin–orbit coupling makes to the gap is from HSE06 made self-consistent with it.", "In our tests on 16 gaps under 4 eV, HSE06 with the coupling was 0.2 eV narrower than measured on average, and it can be 1 eV narrower in an ionic crystal.", "Coordinates of k are in the reciprocal axes of the conventional cell."], "values": {"band_gap_eV": 0.83, "gap_type": "direct", "valence_top_at": "zone-boundary point k = (0, 0, 1.5)", "conduction_bottom_at": "zone-boundary point k = (0, 0, 1.5)", "least_direct_gap_eV": 0.83, "band_gap_with_spin_orbit_eV": 0.68, "gap_type_with_spin_orbit": "indirect, but nearly direct", "least_direct_gap_with_spin_orbit_eV": 0.71}, "structure": {"cell": {"a": 4.394, "c": 20.647}, "sites": [["Rb", "3a", 0, 0, 0], ["Sn", "3a", 0, 0, 0.1996], ["Sb", "3a", 0, 0, 0.7974]], "relaxed_in": "r²SCAN+rVV10", "starting_structure": "a calculated one from the Alexandria database"}, "ground_state": {"method": "r²SCAN+rVV10", "program": "dft", "energy_above_hull_meV_per_atom": 0, "band_gap_eV": 0.65, "band_gap_with_spin_orbit_eV": 0.53, "magnetic_order": "none"}, "run_times": {"this_property": ["HSE06 single point with band energies, 2 runs (3 atoms): 9 s (32 k-points, bands at 1 k-point) and 23 s (196 k-points, bands at 5 k-points) on 16 vCPUs (Intel Xeon).", "HSE06+SOC single point with band energies (3 atoms, 32 k-points, bands at 1 k-point): 31 s on 16 vCPUs (Intel Xeon).", "Together these used 17 vCPU-minutes."]}}